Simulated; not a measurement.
{"formula": "LiWO3", "space_group": "C2/m", "property": "spin–orbit splittings at the band edges", "method": {"name": "r²SCAN with spin–orbit coupling", "program": "dft", "known_error": "In our tests on 11 semiconductors with no atom heavier than tellurium, r²SCAN's split-off energies were typically 5% under the measured ones (in Carrier and Wei, arXiv:cond-mat/0403409), while its gaps are usually too narrow, and its spin splittings have had only one test against measurement (Sakano et al., arXiv:1205.3005)."}, "notes": ["The bands, and so the gap, were made self-consistent with spin–orbit coupling, with no atom moved.", "The crystal has an inversion, which with time reversal keeps every level twofold, so no band's spins are split.", "Coordinates of k are in the reciprocal axes of the conventional cell.", "The remaining notes are on the crystal's structure and ground state.", "A U works against bonds between atoms of Mo or W, and favours moments in their place. There are such bonds in this crystal, whose energy above the hull may therefore be much too high, unless the competing phases have them too.", "In our tests on oxides, the gap in r²SCAN with a U missed measured ones by 0.5 eV on average, and was about as often too wide as too narrow."], "structure": {"cell": {"a": 5.123, "b": 8.638, "c": 5.471, "beta": 110.61}, "sites": [["Li", "4i", 0.1578, 0, 0.3623], ["W", "4g", 0, 0.3509, 0], ["O", "4i", 0.2558, 0, 0.7424], ["O", "8j", 0.233, 0.3238, 0.8016]], "relaxed_in": "r²SCAN+U (U = 3 eV on W)", "starting_structure": "a calculated one from the Alexandria database"}, "values": {"r²SCAN_gap_without_the_coupling_eV": 1.36, "r²SCAN_gap_with_the_coupling_eV": 1.34, "valence_top_at": "zone-boundary point k = (0, 0, 0.5)", "conduction_bottom_at": "near k = (0.49, 0.48, −0.5)", "valence_spin_splitting_meV": 0, "valence_spin_splitting_coefficient_α_eV_Å": 0, "conduction_spin_splitting_meV": 0, "conduction_spin_splitting_coefficient_α_eV_Å": 0}, "ground_state": {"method": "r²SCAN+U", "program": "dft", "energy_above_hull_meV_per_atom": 58, "magnetic_order": "none"}, "notes_on_the_results": {"notes": ["Without the coupling, neither edge is a threefold level that lies clear of the other bands, so no split-off energy is given."]}, "run_times": {"this_property": ["r²SCAN single point, 2 runs (10 atoms): 6 s (84 k-points) and 15 s (360 k-points) on 4 vCPUs (Intel Xeon).", "r²SCAN single point with band energies, 3 runs (10 atoms, 84 k-points): from 10 s (bands at 24 k-points) to 16 s (bands at 152 k-points) on 4 vCPUs (Intel Xeon), summing to 36 s.", "r²SCAN+SOC single point with band energies (10 atoms, 84 k-points, with a search for the band edges over many further k-points): 53 s on 16 vCPUs (Intel Xeon).", "Together these used 18 vCPU-minutes."]}}